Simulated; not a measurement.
{"film": "amorphous In–Sn–Zn oxide (In:Sn:Zn = 4:1:1)", "defect": "an oxygen vacancy", "series": "Oxygen vacancies in amorphous In–Sn–Zn oxide (In:Sn:Zn = 4:1:1), from site to site", "method": "Plane-wave PAW DFT in our DFT code, at the one k-point (¼, ¼, ¼) and at the film's own fixed lattice. r²SCAN found the structures, with the middle of a smooth cutoff at 330 eV in the searches and then at 540 eV. HSE06, DD-PBE0 and HISS are single points at those structures, at 510 eV. DD-PBE0 has 1/ε∞ = 0.248 of exact exchange, by the film's calculated ε∞, and HISS is a double range-separated hybrid. An even number of electrons was relaxed without spin, and then tested for a lower magnetic state in r²SCAN, but in the hybrids only at saddles with a narrow gap. \"HSE06, relaxed\" is no single point, but has each structure converged again in HSE06. At each charge DFT relaxed starting structures about the site, and for a full shell that stayed there a learned potential proposed more. The lowest form at the site was taken, which needn't be the lowest in the cell. Where hops were searched, it then settled, step by step, into any lower minimum that it reaches with its electrons kept, either over less than 0.2 eV or, if that minimum is no hop away, by a way no higher than its lowest hop. Values are for the settled form unless they say otherwise. A vacancy lies at that O site of the perfect film which is left over when all O are matched to those by the least movement, so it can move while trapped electrons stay on some of the same metals. An ionised one often settles at another site, and its main level then includes that move. Annealing, which wasn't done, would let an ionised one find lower sites and the glass close up further about it, and so raise its levels. Where no other start held two electrons, some moved metals or an O by 1 to 3 Å to make room for them, and how fast such a form arises is unknown. A formation energy has the Fermi level at the conduction edge, counts O from ½O₂ and H from ½H₂ at rest, and has Kumagai and Oba's correction for a charge's images. A level (q/q′) is the Fermi level at which those charges tie. Levels are counted from the same method's conduction edge in the perfect cell, with its atoms at rest, so a negative one is in the gap and a positive one in the band. That edge is at Γ, from a 2×2×2 mesh. Electrons that spread over more than a quarter of the atoms are the band's, and give no value. Atoms' shares and charges, lengths and harmonic wavenumbers are r²SCAN's. A free energy adds the ideal gas and three modes for each atom that comes or goes, and no other change in the film's vibrations or edges. To see whether the glass itself had relaxed, each full shell's form was undone, with any missing O put back in the best of up to 25 holes. A form one hop away wasn't, and may include such a gain. It's the end of one of the lowest few hops, and others may end lower. A metal counts as bonded to O and to H within 2.65 and 2.45 Å for In, 2.6 and 2.35 Å for Sn and 2.5 and 2.25 Å for Zn. A bond to O is broken or made if it passes that by 0.15 Å on both sides. Coordinates are in Å from the O, the vacant site, the H or the middle of two H.", "film's_making": "The film is modelled by 6 cubic and periodic cells of 150 atoms, with no surface and no hydrogen of their own. They're fully oxidised (In at +3, Sn at +4, Zn at +2), so no cation dopes them, and they have no carriers. A learned potential cooled each from a melt, at 30 K/ps from 1,900 to 700 K, at no pressure. Its cations began mixed at random, and cells so small can't show whether they would separate. r²SCAN relaxed the cells to zero pressure, though a cube keeps a shear stress, mostly of 1 to 2 GPa, and aged them: it put a vacancy (neutral, and +2) or a proton at each O, or a hydride beside each metal atom, relaxed, undid that and relaxed again, and kept forms that were over 0.04 eV lower with no O–O or metal–metal bond. A wider search can still find lower ones. A sputtered or ALD film isn't made so, and its structure may differ.", "known_errors": "A random sample of defects was repeated, across some tens of amorphous oxides of In or Sn with various other cations. At the same structures, 34 r²SCAN levels differed in VASP by 0.03 eV, and 70 formation energies by 0.05 (root mean squares; 2 and 4% of the gap). From each method's conduction edge, 136 levels lay on average 0.53 eV higher in r²SCAN than in the RPA with G₀W₀'s edge, and 0.38 higher in HSE06 (20 and 14% of G₀W₀'s gap). DD-PBE0's and HISS's differed from the RPA's by 2 and 4% of it (root mean squares), though their gaps are 19 and 23% wider. None of those was a one-electron level, or that of a hydroxyl's own search. The following tests are of the same methods in amorphous In–Ga–Zn oxides, and not in this film. At 34 sites r²SCAN's search was repeated with twice the effort and another seed. Of their 60 forms, 49 kept their energy within 0.05 eV. Seven came out lower, by up to 0.4 eV (about 30% of r²SCAN's gap), and four higher, by up to 0.75. Forms in five compositions were relaxed again in cells eight times as large, in r²SCAN at the lower cutoff and with no new search. Some bare vacancies then gave their electrons to the band, and fell by 0.4 to 1.5 eV (30% of r²SCAN's gap or more), so the small cell can hold forms that a film wouldn't. They were all three neutral ones whose filled level lay within 0.3 eV of the conduction edge, three of 13 from there to 0.7, and seven of nine at +1 within 0.6, but none of 13 deeper forms. With electrons kept at the defect, 39 levels moved by 0.05 eV (root mean square; 4% of that gap), and 81 formation energies by 0.06, but 20 others, in which more than five atoms move over 0.5 Å, by 0.18 (15%). Where the ionised vacancy barely stays at its site, how far it settles depends on the search. ", "lab_check": "Nothing that this method gives for defects in this film has been checked against measurements. Against six measured amorphous oxides with Sn or Mg, HSE06's gaps were on average 31% too narrow, and HISS's and DD-PBE0's 12 and 15% off (root mean squares). What follows is of the same method in oxides of In, Ga and Zn alone. We found no measured thermodynamic level or formation energy of this defect in an amorphous film, so those and their trends with composition are unchecked. In crystalline ZnO, each method makes the vacancy deep, with no stable +1 charge, as is observed. Its filled level's depth there was 32% (1.0 eV) less than its absorption peak's energy in HSE06, which misses our bar of 0.8 eV, and 9 to 11% less in DD-PBE0 and HISS. With no bar set, 53 neutral vacancies' filled levels in amorphous InGaZnO₄ were compared with the mean optical depths of states in two sorts of transistor, which were put down to vacancies only by comparison with DFT. On average HSE06's were 17 and 31% too shallow, DD-PBE0's 36 and 13% too deep, and HISS's within 15%. HSE06's gap of amorphous InGaZnO₄ is 21% under measured ones, and DD-PBE0's and HISS's are 8 to 9% over.", "cell": {"atoms": "In40 Sn10 Zn10 O90", "side_Å": 12.44, "film's_density_g/cm³": 6.72}, "site": "cell 4, site 140 (In3Sn), an O that was chosen at random, apart from its cell's others, but its defect then led to a lower form of the cell, in which it needn't be a typical one", "that_O_in_the_perfect_film": {"its_metals_(and_how_many_O_each_has)": "In at 2.16 Å (6 O), Sn at 2.16 Å (6 O), In at 2.35 Å (6 O), In at 2.35 Å (6 O)", "Bader_charge_e": -1.3, "electron's_potential_energy_over_the_mean_at_O_eV": -0.37, "atoms_within_3.5_Å_xyz": "O 0.00 0.00 0.00; In -0.64 2.02 0.41; Sn 0.45 0.19 -2.11; In 1.76 -0.94 1.25; In -1.17 -1.77 1.03; O 0.02 -1.01 2.68; O -0.19 2.22 -1.86; O 0.82 -2.77 0.77; O 1.28 -1.66 -2.16; O -1.56 -2.47 -0.95; O 1.36 2.78 0.17; O -1.50 0.04 -2.82; O 2.25 1.23 -1.99; O 3.27 -0.74 -0.17; O -1.40 2.11 2.38; Zn -2.64 -1.22 -1.93"}, "cell's_gap_eV": {"r²SCAN": 0.86, "HSE06": 1.86, "DD-PBE0": 2.52, "HISS": 2.76, "HSE06, relaxed": 1.93}, "calculated_static_permittivity_in_the_correction": 15.4, "charges": [{"charge": "+2", "starting_structures": "27, of which 12 went to another place or bonding", "has_settled_at_another_O_site": {"its_metals_(and_how_many_O_each_has)": "Sn at 2.03 Å (6 O), Zn at 2.10 Å (5 O), In at 2.30 Å (5 O), In at 2.32 Å (6 O)", "Bader_charge_e": -1.3, "electron's_potential_energy_over_the_mean_at_O_eV": 0.14}, "from_the_chosen_site_Å": 3.01, "film's_change": {"furthest_move": "O by 2.91 Å", "move_over_0.5_Å": "2 O and 1 In", "bonds_broken": "2 In–O and 2 Zn–O", "bonds_made": "5 In–O and 1 Zn–O"}, "atoms_within_3.5_Å_xyz": "Sn -0.91 2.01 0.01; Zn -0.95 -1.92 1.18; In 2.33 -0.64 0.66; O 1.88 -1.05 -1.28; O -0.52 1.56 -1.93; O 1.91 0.90 1.94; O -1.23 1.64 2.05; In 0.66 -0.09 -2.89; O -0.27 -3.01 -0.25; O 0.95 2.88 0.11; O -1.01 -1.35 -2.61; O -2.79 -0.86 1.21; O -0.47 -1.13 2.92; O 1.52 -2.31 1.72; O -2.84 1.77 -0.61", "formation_energy_eV": {"r²SCAN": 2.65, "HSE06": 2.77, "DD-PBE0": 3.38, "HISS": 3.89, "HSE06, relaxed": 2.82}, "of_which_the_images'_correction_in_r²SCAN_eV": 0.36, "a_lower_form_one_hop_away": {"hop": "the vacancy moves", "barrier_in_r²SCAN_eV": 0.53, "formation_energy_eV": {"r²SCAN": 1.86, "HSE06": 1.98, "DD-PBE0": 2.58, "HISS": 3.11, "HSE06, relaxed": 2.0}}, "formation_energy_at_the_chosen_site,_before_it_settles_eV": {"r²SCAN": 3.76, "HSE06": 3.84, "DD-PBE0": 4.44, "HISS": 4.95, "HSE06, relaxed": 3.9}}, {"charge": "+1", "starting_structures": "5", "trapped_electrons": {"of_the_highest_filled_level": "In with 4 O has 33% (and gains 0.54 e), In with 5 O has 4% (and gains 0.09 e)", "closest_of_those_metals": "In–In at 3.83 Å, against 3.87 in the perfect film"}, "film's_change": {"furthest_move": "In by 0.74 Å", "move_over_0.5_Å": "1 In, 1 Zn and 1 O", "bonds_broken": "3 In–O and 1 Zn–O", "bonds_made": "4 In–O and 2 Zn–O"}, "trapped_electrons'_Kohn–Sham_level_eV": {"r²SCAN": -0.67, "HSE06": -1.16, "DD-PBE0": -1.8, "HISS": -1.77}, "formation_energy_eV": {"r²SCAN": 3.93, "HSE06": 3.89, "DD-PBE0": 4.2, "HISS": 4.65}, "of_which_the_images'_correction_in_r²SCAN_eV": 0.1}, {"charge": "0", "starting_structures": "35, of which 1 trapped their charge elsewhere in the film", "trapped_electrons": {"of_the_highest_filled_level": "In with 3 O has 31% (and gains 0.96 e), In with 5 O has 5% (and gains 0.15 e)", "closest_of_those_metals": "In–In at 3.38 Å, against 3.87 in the perfect film"}, "film's_change": {"furthest_move": "In by 0.69 Å", "move_over_0.5_Å": "2 In, 1 Zn and 2 O", "bonds_broken": "3 In–O and 2 Zn–O", "bonds_made": "4 In–O and 3 Zn–O"}, "atoms_within_3.5_Å_xyz": "In -0.72 1.38 0.42; In -1.17 -1.88 1.20; Sn 0.64 0.16 -2.50; In 1.90 -1.08 1.44; O 1.22 -1.60 -1.85; O -0.13 2.07 -2.08; O 0.08 -1.07 2.79; O 1.14 2.78 0.14; O -1.55 -2.44 -0.83; O 0.83 -2.78 0.87; Zn -2.39 -0.99 -1.68; O -1.37 -0.06 -2.94; O 3.25 -0.77 -0.08; O 2.32 1.26 -2.07; O -2.43 2.36 -0.47", "trapped_electrons'_Kohn–Sham_level_eV": {"r²SCAN": -0.58, "HSE06": -1.08, "DD-PBE0": -1.71, "HISS": -1.59, "HSE06, relaxed": -1.15}, "formation_energy_eV": {"r²SCAN": 3.69, "HSE06": 3.4, "DD-PBE0": 3.41, "HISS": 3.72, "HSE06, relaxed": 3.39}, "a_lower_form_one_hop_away": {"hop": "the vacancy moves", "barrier_in_r²SCAN_eV": 0.89, "formation_energy_eV": {"r²SCAN": 3.11, "HSE06": 2.84, "DD-PBE0": 2.85, "HISS": 3.15}}}], "level_(+2/0)_from_the_conduction_edge_eV": {"r²SCAN": 0.52, "HSE06": 0.31, "DD-PBE0": 0.02, "HISS": -0.08, "HSE06, relaxed": 0.29}, "that_level_with_the_lower_forms_one_hop_away_eV": {"r²SCAN": 0.62, "HSE06": 0.43, "DD-PBE0": 0.13, "HISS": 0.02}, "stable_charge_at_the_conduction_edge,_before_any_hop": {"r²SCAN": "+2", "HSE06": "+2", "DD-PBE0": "+2", "HISS": "0", "HSE06, relaxed": "+2"}, "those_methods_agree_on_it": false, "levels_with_every_charge_at_the_chosen_site_eV": {"(+2/0)": {"r²SCAN": -0.04, "HSE06": -0.22, "DD-PBE0": -0.52, "HISS": -0.61, "HSE06, relaxed": -0.25}, "(+2/+1)": {"r²SCAN": 0.16, "HSE06": 0.05, "DD-PBE0": -0.24, "HISS": -0.3}, "(+1/0)": {"r²SCAN": -0.24, "HSE06": -0.49, "DD-PBE0": -0.79, "HISS": -0.92}}, "correlation_energy_U_there,_the_second_electron's_level_less_the_first's_eV": {"r²SCAN": -0.4, "HSE06": -0.54, "DD-PBE0": -0.54, "HISS": -0.62}, "repeats": [{"method": "Exact exchange with RPA correlation in our DFT code, on r²SCAN's orbitals, with a screening cutoff of 200 eV and at the same k-point and structures. The program warns of so coarse a mesh, but in one InGaZnO₄ cell a 2×2×2 one moved a level and two barriers by under 0.01 eV (about 1% of a barrier). The gap and the edge are G₀W₀'s, on r²SCAN, with a 2×2×2 mesh and a screening cutoff of 100 eV, and the images' correction is r²SCAN's.", "cell's_gap_eV": 2.11, "level_(+2/0)_from_the_conduction_edge_eV": 0.02}], "notes": ["Adding this defect and undoing it lowered the cell by 0.29 eV in r²SCAN, so the search began again from the lower cell, in which the chosen O may have moved, and all values are counted from that.", "At charge +1, relaxing in HSE06 led to another structure, with a move of 0.5 Å, so that has no value.", "At charge 0, the film doesn't go back once the defect is undone, but in r²SCAN stays 0.11 eV over where it began.", "In HISS, the other charge is the stable one after that hop."], "note_on_the_runs": "A run of rough relaxations has up to four, with the time of all and the steps of the longest.", "run_times": ["rough r²SCAN relaxations of a search, in our DFT code, 82 runs (149 to 150 atoms): 55 to 2,747 s each on 4 vCPUs (AMD EPYC, AMD EPYC 9755, Intel Xeon).", "relaxations with a learned potential, and not DFT, 3 runs (149 atoms): 6 to 8 s each on one shared H100.", "r²SCAN relaxation and single point, in our DFT code, 7 runs (149 to 150 atoms): 153 to 476 s each on 8 vCPUs (AMD EPYC, AMD EPYC 9755, Intel Xeon, Intel Xeon 6975P-C).", "single points in HSE06, DD-PBE0, HISS, with the search for lower states, in our DFT code, 5 runs (149 to 150 atoms): 37 to 115 s each on one H100.", "HSE06 relaxation and single point, in our DFT code, 5 runs (149 to 150 atoms): 22 to 49 s each on one H100.", "the molecule O₂ in each method, in our DFT code (2 atoms): 44 s on one H200.", "r²SCAN force constants by finite differences, in our DFT code (150 atoms): 302 s on 8 vCPUs (Intel Xeon).", "single point with r²SCAN, then GW, in our DFT code (150 atoms): 39 s on one H100.", "single point with r²SCAN, then the RPA, in our DFT code, 2 runs (149 atoms): 72 to 73 s each on one H100.", "single points in r²SCAN, HSE06, DD-PBE0, HISS, with the search for lower states, in our DFT code (150 atoms): 106 s on one H100.", "single points in HSE06, with the search for lower states, in our DFT code (150 atoms): 36 s on one H100."]}